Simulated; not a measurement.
{"guest": "F", "face": "hexagonal MoSi₂(10-11)", "about": "F on the face and between the atoms under it. That bears on whether it gathers at the face of a growing film of MoSi2, or is buried in it. The face was cut from the crystal with a = 4.61, c = 6.60 Å, with Si outermost.", "coverage": "1 F atom in the cell, or 1.4 on each nm²", "method": "Plane-wave PAW DFT in VASP 6.6.1, with its usual datasets at 450 eV. rev-vdW-DF2 made the structures, from the proposals of the learned potential PET-MAD. RPBE, BEEF-vdW and r²SCAN+rVV10 are single points on those, with all lengths scaled to each one's own lattice. The face is an ideal one, in a small cell with no other defect, and energies are electronic unless they say otherwise. The slab is Mo18Si40, 10.2 Å thick with its lowest 18 atoms held, in a cell of 0.71 nm² by 23.8 Å. Its k-mesh is 3×3 for structures and 4×4 shifted for energies, which are extrapolated from a Gaussian smearing of 0.2 eV, and have a dipole correction. The slab's runs have no spin, and each state was tested for a magnet from one start in rev-vdW-DF2. Against rev-vdW-DF2's, lengths are +0.5% in RPBE, +0.0% in BEEF-vdW, -0.5% in r²SCAN+rVV10. A depth is measured from the surface that a ball of radius 4 Å traces as it rolls over the film's nuclei. An atom is on the face where that is negative, shallow down to 2.15 Å, and deep from there to 4.3 Å.", "search": "PET-MAD relaxed 224 starts of the atom, on the face and under it, and found 38 minima that leave the other atoms on their sites. DFT relaxed the lowest few of each zone, and also started in up to three shallow holes where PET-MAD has no minimum. A zone's state is the lowest that ended there. Any structure in which whole planes of the film had slid was set aside, even if lower, since these values are for the unfaulted film. PET-MAD then tried 0 bands between near minima, and 0 pushes of the atom. A top is the highest saddle that DFT converged on the lowest route that was found between two states, and was followed down on both sides. A route may begin at any site on the face whose depth is less than −0.8 Å, since moves along the face are taken to be easier. A lower state or route may exist, and a hop this near the face needn't have the bulk's barrier. Last, as a test, each buried state with a film atom over 0.6 Å off its clean site was shaken at random, by about 0.08 Å an atom, and relaxed again. One such shake can miss an unstable state.", "known_errors": ["Our check against measurements, mostly quoted ones, had only lone atoms in pure metals, with no halogen and only two on a lattice site. It added the interstitials' zero-point energies. For the deepest H's energy against the enthalpy of solution in the bulk, in 14 cases (H), rev-vdW-DF2 was off by a mean 0.11 eV (24% of their mean size), and by 21% in the changes between them, which met our mark. The first figure is 42% in RPBE, 52% in BEEF-vdW and 23% in r²SCAN+rVV10. For the face's state against the deepest, beside the enthalpy of segregation, in 15 cases (C, S, Si and H), rev-vdW-DF2 was off by a mean 0.29 eV (23% of their mean size), and by 56% in the changes between them, which missed our mark. The first figure is 25% in RPBE, 25% in BEEF-vdW and 30% in r²SCAN+rVV10. Those on a lattice site were off by 0.70 eV (50%) and 0.75 eV (79%), against measurements that we had marked beforehand as weak.", "For the barriers against measured ones, most of which are of diffusion in the bulk and were set beside the inner hop's, in 15 cases (C, H, N and O), rev-vdW-DF2 was off by a mean 0.24 eV (18% of their mean size), and by 34% in the changes between them, which missed our mark. The first figure is 17% in RPBE, 19% in BEEF-vdW and 19% in r²SCAN+rVV10.", "In random samples, the differences between a case's states and tops moved by a mean 0.01 eV (1% of their mean size) and at most 0.10 eV, in 174 cases, with two more k-points each way in rev-vdW-DF2. Lone atoms' formation energies then moved by a mean 0.01 eV (1% of their mean size) and at most 0.14 eV, in 171 cases. The Bader charges' grid wasn't tested.", "Our DFT code, a second code with its own datasets, differed on the energies between states and tops by a mean 0.02 eV (1% of their mean size) and at most 0.14 eV, in 122 cases, and in r²SCAN+rVV10 by a mean 0.02 eV (1% of their mean size) and at most 0.15 eV, in 122 cases. It didn't repeat the formation energies.", "On lattice sites, a larger slab moved those differences in rev-vdW-DF2 by a mean 0.11 eV (13% of their mean size) and at most 0.53 eV, in 18 cases, and the formation energies by a mean 0.09 eV (5% of their mean size) and at most 0.59 eV, in 20 cases.", "Between the atoms, a larger slab moved those differences in rev-vdW-DF2 by a mean 0.08 eV (4% of their mean size) and at most 0.37 eV, in 9 cases, and the formation energies by a mean 0.05 eV (4% of their mean size) and at most 0.20 eV, in 9 cases.", "With three times the starts, on the same potential, 1 of 119 states and 1 of 15 tops were new or over 0.05 eV lower."], "states": {"on the face": {"formation_energy_eV": {"from": "HF less ½ H2, in the gas", "rev-vdW-DF2": -1.23, "RPBE": -1.01, "BEEF-vdW": -1.21, "r²SCAN+rVV10": -1.34, "range": "0.33 eV, 28% of their mean size", "signs": "agree"}, "in_rev-vdW-DF2": {"depth_Å": -1.65, "height_over_the_clean_face's_outermost_atoms_Å": 1.14, "nearest_neighbours_Å": {"Si": [1.65]}, "bader_charge_e": -0.86, "largest_move_of_a_film_atom_Å": 0.16, "strain_energy_of_the_film_without_its_guests_on_the_structures_mesh_eV": 0.12, "wavenumbers_cm-1": "103 161 584", "it_and_its_neighbours_Å": "F 0.00 0.00 1.14; Si 0.05 -0.47 -0.44"}}, "shallow": {"formation_energy_eV": {"from": "HF less ½ H2, in the gas", "rev-vdW-DF2": 3.21, "RPBE": 3.76, "BEEF-vdW": 3.51, "r²SCAN+rVV10": 3.31, "range": "0.55 eV, 16% of their mean size", "signs": "agree"}, "energy_over_that_on_the_face_eV": {"rev-vdW-DF2": 4.44, "RPBE": 4.77, "BEEF-vdW": 4.72, "r²SCAN+rVV10": 4.65, "range": "0.33 eV, 7% of their mean size", "signs": "agree"}, "in_rev-vdW-DF2": {"depth_Å": 1.31, "height_over_the_clean_face's_outermost_atoms_Å": -2.16, "nearest_neighbours_Å": {"Si": [1.8, 2.06], "Mo": [2.09]}, "bader_charge_e": -0.95, "largest_move_of_a_film_atom_Å": 0.97, "strain_energy_of_the_film_without_its_guests_on_the_structures_mesh_eV": 2.88, "wavenumbers_cm-1": "206 307 456", "it_and_its_neighbours_Å": "F 0.00 0.00 -2.16; Si 0.58 1.55 -2.85; Si -1.50 -0.57 -3.45; Mo 0.72 -1.39 -0.78"}}, "deep": {"formation_energy_eV": {"from": "HF less ½ H2, in the gas", "rev-vdW-DF2": 3.38, "RPBE": 3.93, "BEEF-vdW": 3.73, "r²SCAN+rVV10": 3.56, "range": "0.55 eV, 15% of their mean size", "signs": "agree"}, "energy_over_that_on_the_face_eV": {"rev-vdW-DF2": 4.62, "RPBE": 4.94, "BEEF-vdW": 4.95, "r²SCAN+rVV10": 4.9, "range": "0.33 eV, 7% of their mean size", "signs": "agree"}, "in_rev-vdW-DF2": {"depth_Å": 2.56, "height_over_the_clean_face's_outermost_atoms_Å": -3.38, "nearest_neighbours_Å": {"Si": [1.8, 1.99], "Mo": [2.08]}, "bader_charge_e": -0.98, "largest_move_of_a_film_atom_Å": 0.79, "strain_energy_of_the_film_without_its_guests_on_the_structures_mesh_eV": 2.19, "wavenumbers_cm-1": "288 335 476", "it_and_its_neighbours_Å": "F 0.00 0.00 -3.38; Si -0.99 -1.50 -3.30; Si 1.18 0.81 -2.00; Mo -0.89 1.37 -4.66"}}}, "barriers": {"rates": "By transition-state theory for one atom, at kT/h over the highest in free energy of the top and the two states, with no tunnelling or count of equivalent paths. Only that atom vibrates, harmonically and as in rev-vdW-DF2, with modes under 50 cm⁻¹ raised to that. At a top it has the two modes across its own motion.", "°C": [200, 300, 400], "from the face to the shallow state": "Unknown, which doesn't show that it's high. The two ends of one of DFT's bands fall with no barrier to a lower minimum between them.", "from the shallow state to the deep state": {"route": "PET-MAD had no route, so DFT searched from the straight line between the two states.", "inward": {"no_single_barrier_or_rate": "Before its top, the route passes a minimum 2.98 eV under this state, at a depth of -1.3 Å, in rev-vdW-DF2 on the structures' mesh. That minimum would hold the atom, and the top's height wouldn't give the time that this way takes.", "top_over_this_state_eV": {"rev-vdW-DF2": 0.71, "RPBE": 0.67, "BEEF-vdW": 0.71, "r²SCAN+rVV10": 0.83, "range": "0.16 eV, 22% of their mean size"}}, "outward": {"no_single_barrier_or_rate": "Past its top, the route falls to a minimum 2.98 eV under the state that it leads to, at a depth of -1.3 Å, in rev-vdW-DF2 on the structures' mesh. That minimum would hold the atom, and the top's height wouldn't give the time that this way takes.", "top_over_this_state_eV": {"rev-vdW-DF2": 0.53, "RPBE": 0.5, "BEEF-vdW": 0.48, "r²SCAN+rVV10": 0.57, "range": "0.09 eV, 17% of their mean size"}}, "top_in_rev-vdW-DF2": {"depth_Å": 1.6, "height_over_the_clean_face's_outermost_atoms_Å": -2.46, "nearest_neighbours_Å": {"Si": [1.85, 2.11], "Mo": [2.1]}, "bader_charge_e": -0.93, "largest_move_of_a_film_atom_Å": 1.23, "strain_energy_of_the_film_without_its_guests_on_the_structures_mesh_eV": 2.82, "wavenumbers_cm-1": "186 383", "it_and_its_neighbours_Å": "F 0.00 0.00 -2.46; Si 1.01 1.47 -1.99; Mo 0.59 -1.79 -1.53; Si -1.53 -1.06 -3.46"}, "minima_on_its_two_sides_in_rev-vdW-DF2": {"outer": {"is": "with one of the film's atoms moved by over 1.5 Å", "depth_Å": -1.33, "eV_against_the_top_on_the_structures_mesh": -3.66}, "inner": {"is": "with one of the film's atoms moved by over 1.5 Å", "depth_Å": 1.51, "eV_against_the_top_on_the_structures_mesh": -0.38}}}}, "doubts": ["Some of these results are doubtful; see the notes after them."], "notes_on_the_results": {"doubts": ["The deep state isn't the lowest that was found. A structure with one of the film's atoms moved by over 1.5 Å lies 0.15 eV lower, in rev-vdW-DF2 on the structures' mesh, and such structures weren't sought for themselves.", "The top before the deep state is mainly a motion of other atoms than the one that goes in, so its prefactors are rough."]}, "run_times": ["rev-vdW-DF2 single points on a crystal at several volumes in VASP (9 atoms): 502 s on 16 vCPUs (Intel Xeon).", "RPBE single points on a crystal at several volumes in VASP (9 atoms): 166 s on 16 vCPUs (Intel Xeon).", "BEEF-vdW single points on a crystal at several volumes in VASP (9 atoms): 733 s on 16 vCPUs (AMD EPYC).", "r²SCAN+rVV10 single points on a crystal at several volumes in VASP (9 atoms): 584 s on 16 vCPUs (AMD EPYC).", "a search with the learned potential PET-MAD, 7 runs (58 to 59 atoms): 19 to 3,613 s each on 16 vCPUs (AMD EPYC, Intel Xeon).", "rev-vdW-DF2 relaxation of a slab in VASP, with the learned potential PET-MAD choosing the steps, 22 runs (58 to 59 atoms): 473 to 3,774 s each on 16 vCPUs (AMD EPYC, Intel Xeon).", "rev-vdW-DF2 single point on a slab in VASP, with Bader's charges by critic2, 9 runs (58 to 59 atoms): 404 to 588 s each on 16 vCPUs (AMD EPYC, Intel Xeon).", "RPBE, BEEF-vdW and r²SCAN+rVV10 single points on a slab in VASP, 8 runs (58 to 59 atoms): 1,233 to 2,704 s each on 16 vCPUs (AMD EPYC, Intel Xeon).", "rev-vdW-DF2 test for spin in VASP (58 atoms): 1,044 s on 16 vCPUs (AMD EPYC).", "rev-vdW-DF2 test for spin, force constants of a guest, and single point without it in VASP, 7 runs (59 atoms): 1,505 to 2,168 s each on 16 vCPUs (AMD EPYC, Intel Xeon).", "rev-vdW-DF2 search for a saddle in VASP, with the learned potential PET-MAD choosing the steps, 7 runs (59 atoms): 707 to 2,779 s each on 16 vCPUs (AMD EPYC, Intel Xeon).", "rev-vdW-DF2 relaxations from a saddle's two sides in VASP, with the learned potential PET-MAD choosing the steps, 3 runs (59 atoms): 1,845 to 3,151 s each on 16 vCPUs (AMD EPYC, Intel Xeon).", "rev-vdW-DF2 band between two minima in VASP, with the learned potential PET-MAD choosing the steps, 3 runs (59 atoms): 5,408 to 11,631 s each on 32 vCPUs (AMD EPYC, Intel Xeon).", "rev-vdW-DF2 relaxation of a molecule, and its single points in four functionals, in VASP, 2 runs (2 atoms): 132 to 278 s each on 16 vCPUs (AMD EPYC, Intel Xeon)."]}